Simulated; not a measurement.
{"formula": "Ca5(BO3)3F", "space_group": "Cm", "property": "point defect", "of": {"defect": "O vacancy", "site": ["O", "4b", 0.4321, 0.2282, 0.2368]}, "method": {"name": "DD-RSH-CAM supercell at one k-point, with the atoms held where r²SCAN left them after a search in PBEsol, and corrected for its size", "program": "VASP 6.6.1, with our DFT code for the band gap and the permittivities, and pydefect 0.10.1 for the correction", "known_error": "Seven anion vacancies' levels were 0.2 eV from measured ones on average."}, "notes": ["Charges from +2 to 0 were calculated, in a supercell of 72 atoms whose images lie 9.7 Å apart. There, at one mean-value k-point, away from Γ, VASP relaxed seven defect structures with PBEsol, and then, with r²SCAN, the best at each charge that the defect held. A relaxation stops, often at its first step in the second functional, once it is predicted to gain under 4 meV more in the first or 8 meV in the second, and that gain is counted. One that runs out of steps may have up to 50 meV left. The size correction (after Kumagai and Oba) uses a static permittivity of 7.2 to 14.9 by axis. Of three sites it is on the one that is lowest at a charge of +2, by 0.20 and 0.27 eV in PBEsol. Its other charges were started only there, and on another site its levels may differ. Of the five sites that O has, only three were calculated.", "In our tests on nine oxides of Zn, Cd or main-group metals, DD-RSH-CAM's gap was always wider than the measured one, by 0.7 eV on average. So this gap may be too wide, and levels may lie nearer one edge or both than is given.", "The remaining notes are on the crystal's structure and ground state.", "The gap in r²SCAN is typically 20 to 30% too narrow, by our tests."], "caution": "Some of these results are doubtful; see the notes after them.", "structure": {"cell": {"a": 8.122, "b": 16.041, "c": 3.534, "beta": 100.77}, "sites": [["Ca", "2a", 0, 0, 0], ["Ca", "4b", 0.112, 0.3824, 0.2933], ["Ca", "4b", 0.235, 0.1783, 0.6357], ["B", "2a", 0.3542, 0, 0.6758], ["B", "4b", 0.4194, 0.304, 0.0495], ["O", "2a", 0.1822, 0, 0.5869], ["O", "4b", 0.0569, 0.1453, 0.06], ["O", "4b", 0.2639, 0.3272, 0.8476], ["O", "4b", 0.4321, 0.2282, 0.2368], ["O", "4b", 0.4413, 0.0742, 0.7212], ["F", "2a", 0.7952, 0, 0.3928]], "relaxed_in": "r²SCAN", "starting_structure": "a measured one from the Crystallography Open Database"}, "values": {"host_band_gap_eV": 8.36, "stable_charges": [2, 1, 0], "further_charges_may_be_stable": true, "transition_levels": [{"charges": "+2/+1", "above_valence_band_eV": 4.71, "below_conduction_band_eV": 3.64}, {"charges": "+1/0", "above_valence_band_eV": 5.11, "below_conduction_band_eV": 3.25}]}, "ground_state": {"method": "r²SCAN", "program": "our DFT code", "energy_above_hull_meV_per_atom": 4, "magnetic_order": "none"}, "notes_on_the_results": {"notes": ["VASP then ran DD-RSH-CAM on three of the defect's structures and on the perfect cell, with the atoms held. Those are the states that were stable in r²SCAN or might become so, and the hybrid hasn't tested any other charge. The valence-band top is the perfect cell's highest level, moved by r²SCAN's step from its k-point to the true top, and the gap of 8.4 eV is DD-RSH-CAM's by our DFT code. DD-RSH-CAM's share of exact exchange falls from 100% at short range to 36% at long range, which is the inverse of the crystal's electronic permittivity, and is half way between at 0.3 Å.", "As the Fermi level rises through the gap, the defect's charge goes from +2 to +1, then 0. (+2/+1) lies 4.71 eV above the valence-band top and 3.64 eV below the conduction-band bottom. (+1/0) lies 5.11 eV above the valence-band top and 3.25 eV below the conduction-band bottom. No negative state was found to be stable in the gap.", "Counting from the valence-band top, the study from r²SCAN's energies, in HSE06's gap of 6.0 eV, has (+2/+1) at 2.94 eV; (+1/0) at 3.47 eV. That puts (+2/+1) 3.10 eV and (+1/0) 2.58 eV below HSE06's conduction-band bottom.", "At a charge of +2, its nearest B (at first 1.38 Å away) moves about 0.4 Å outwards. At a charge of +1, with one unpaired electron and 83% of the atoms' spin on one B and two O, one O atom nearby moves 2.1 Å, into the empty site (so that the vacancy is then on that atom's site), and then has 1 B at 1.32 Å. At a charge of 0, its nearest B (at first 1.38 Å away) moves about 0.2 Å inwards.", "At a charge of +1, DD-RSH-CAM leaves a force of 1.3 eV/Å, net of any in the perfect cell, on an atom, so that state might gain up to some tenths of an eV by relaxing.", "No run was made at a negative charge, since the search stops where PBEsol shows no level of the defect's own for more electrons, so such a state isn't ruled out.", "At a charge of +1 the vacancy has moved from the site that is named to a neighbouring one, which may be of another kind. Only the nearest neighbours are listed, so longer bonds may be left out."]}, "run_times": {"this_property": ["Our DFT code, r²SCAN DFPT permittivity and Born charges with their ground state (18 atoms, 48 k-points, further k-points of its own for the field's response): 16 s on 16 vCPUs (AMD EPYC).", "Our DFT code, RPA@r²SCAN dielectric matrix at one q-point with its ground state (18 atoms, 3 k-points, 943 empty bands, 150 eV screening cutoff): 42 s on 16 vCPUs (AMD EPYC).", "Our DFT code, DD-RSH-CAM single point (18 atoms, 24 k-points): 28 s on 16 vCPUs (AMD EPYC).", "Our DFT code, DD-RSH-CAM's screened stand-in single point with band energies (18 atoms, 24 k-points, bands at 1 k-point): 34 s on 16 vCPUs (AMD EPYC).", "Our DFT code, r²SCAN single point (18 atoms, 48 k-points): 20 s on 4 vCPUs (Intel Xeon).", "Our DFT code, HSE06 single point with band energies (18 atoms, 24 k-points, bands at 1 k-point): 33 s on 16 vCPUs (AMD EPYC).", "Our DFT code, r²SCAN single point with band energies (18 atoms, 81 k-points, bands at 4 k-points): 35 s on 4 vCPUs (Intel Xeon).", "Our DFT code, r²SCAN DFPT Γ-point phonons, permittivity and Born charges with their ground state (18 atoms, 48 k-points, further k-points of its own for the field's response): 5 s on one H100 GPU.", "pydefect, finite-size charge corrections, 10 runs: 2 to 4 s each on 4 vCPUs, summing to 27 s.", "Its runs, timed or not, include those on the perfect crystal, and the semilocal search for the defect's structures."]}}